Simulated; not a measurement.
{"formula": "CaSO3", "space_group": "P2_1/c", "property": "band gap", "method": {"name": "HSE06, without phonons or spin–orbit coupling, but for the values that name the coupling", "program": "dft"}, "notes": ["HSE06's band edges were sought on its k-mesh, at points where the ground state's bands lie at or near their edges, and where its own levels pointed to a narrower gap. So a place that symmetry doesn't fix is usually taken from those bands, and is only rough.", "Coordinates of k are in the reciprocal axes of the conventional cell."], "values": {"band_gap_eV": 6.45, "gap_type": "indirect", "valence_top_at": "zone-boundary point k = (0.5, 0.5, −0.5)", "conduction_bottom_at": "Γ", "least_direct_gap_eV": 6.56, "least_direct_gap_at": "near k = (0.41, 0.02, −0.68)", "band_gap_with_spin_orbit_eV": 6.45}, "structure": {"cell": {"a": 6.21, "b": 6.678, "c": 7.977, "beta": 127.73}, "sites": [["Ca", "4e", 0.165, 0.1425, 0.3781], ["S", "4e", 0.3411, 0.665, 0.5967], ["O", "4e", 0.0991, 0.685, 0.9876], ["O", "4e", 0.2158, 0.0105, 0.9424], ["O", "4e", 0.383, 0.5957, 0.7973]], "relaxed_in": "r²SCAN", "starting_structure": "a guess, made by putting other elements into another crystal's structure, and relaxing or resizing it with learned potentials"}, "ground_state": {"method": "r²SCAN", "program": "dft", "energy_above_hull_meV_per_atom": 85, "band_gap_eV": 5.34, "magnetic_order": "none"}, "notes_on_the_results": {"notes": ["Spin–orbit coupling doesn't change the gap in r²SCAN on this structure, and so is taken not to change HSE06's."], "on_the_method": {"known_error": "In our tests on 19 crystals other than halides to which it gave over 6 eV, HSE06 missed the measured gap, mostly an edge of absorption, by 0.65 eV on average, and was usually too narrow."}}, "run_times": {"this_property": ["HSE06 single point with band energies (20 atoms, 3×3×3 k-mesh, bands at 10 k-points): 29 s on 16 vCPUs (AMD EPYC).", "r²SCAN+SOC single point with band energies (20 atoms, 36 k-points, with a search for the band edges over many further k-points): 21 s on 16 vCPUs (AMD EPYC).", "Together these used 13 vCPU-minutes.", "Of these, the runs added for a study of the band edges with spin–orbit coupling (methods run: r²SCAN+SOC) used 5.6 vCPU-minutes.", "A calculation may also rest on runs that weren't added for it."]}}